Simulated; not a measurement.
{"formula": "Hf2SnF11", "space_group": "Ibam", "property": "electric field gradients and quadrupole couplings", "method": {"name": "r²SCAN", "program": "dft", "known_error": "In our tests on 74 crystals, none a known magnet or with a U, 83 quadrupole couplings lay typically 10% from the measured ones, but small ones can be far off, and in four salts with nearly degenerate d orbitals Fe's Mössbauer splittings were mostly 1.6 to 3 times too large."}, "notes": ["The gradients are for atoms at rest. Vzz is the tensor's principal value of largest size. A coupling is the size of eQVzz/h, for the isotope's tabulated quadrupole moment Q (Stone, IAEA, INDC(NDS)-0833, 2021). A site's number counts its element's sites in the structure's order.", "Spin–orbit coupling is left out, which can move the gradients at and beside Hf and Sn. In our tests it moved some heavy elements' by next to nothing, and Bi's in Bi₂Se₃ by over half.", "The gradients are those of the magnetic state, whose order, uneven filling of the orbitals or slight distortion can give a site a gradient or an asymmetry that the structure's symmetry forbids. Where it makes a site's atoms differ, the largest is given. An NQR line leaves out the hyperfine field of that order, which would split it.", "The remaining notes are on the crystal's structure and ground state.", "r²SCAN can choose the wrong magnetic order, or give one to a crystal that really has none."], "caution": "The crystal's structure or ground state is in some doubt; see the notes after the results.", "values": {"sites": {"Hf": {"Vzz_1e21_V_per_m2": -13.8, "asymmetry": 0.53, "Vzz_axis": "at 54° to its shortest bond (to F)", "isotope": "177Hf", "quadrupole_coupling_size_MHz": 1124, "highest_NQR_line_MHz": 234}, "Sn": {"Vzz_1e21_V_per_m2": 3.72, "asymmetry": 0.16}, "F1": {"Vzz_1e21_V_per_m2": 10.6, "asymmetry": 0.58}, "F2": {"Vzz_1e21_V_per_m2": 10.4, "asymmetry": 0.13}, "F3": {"Vzz_1e21_V_per_m2": 10.7, "asymmetry": 0.34}, "F4": {"Vzz_1e21_V_per_m2": 10.5, "asymmetry": 0.24}}}, "structure": {"cell": {"a": 7.694, "b": 9.847, "c": 10.485}, "sites": [["Hf", "8j", 0.1373, 0.3186, 0], ["Sn", "4a", 0, 0, 0.25], ["F", "4d", 0.5, 0, 0], ["F", "8j", 0.1278, 0.7187, 0], ["F", "16k", 0.103, 0.1822, 0.1425], ["F", "16k", 0.2296, 0.0732, 0.3662]], "relaxed_in": "r²SCAN", "starting_structure": "a calculated one from the Alexandria database"}, "ground_state": {"method": "r²SCAN", "program": "dft", "energy_above_hull_meV_per_atom": 112, "magnetic_order": "antiferromagnetic"}, "notes_on_the_results": {"notes": ["The remaining notes are on the crystal's structure and ground state.", "Where a spin is spread over several atoms, as here, the gap in r²SCAN was typically about half of HSE06's in our tests.", "By the formula's charges, its Sn has a partly filled s shell, so in the real crystal those ions may split into two valences, and have no moments. In our tests the lowest forms of BaBiO₃, SrBiO₃ and BiO₂ had two Bi sites and no moments."]}, "run_times": {"this_property": ["r²SCAN single point with electric field gradients (56 atoms, 128 k-points, spin-polarised): 2.1 min on 16 vCPUs (AMD EPYC)."]}}